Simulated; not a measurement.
{"formula": "Rb3CeAc2Se6", "space_group": "C2/m", "property": "magnetic ground state among collinear orders", "method": {"name": "r²SCAN+rVV10", "program": "dft", "known_error": "On compounds of Ce, Yb and the actinides in our tests, it told rightly whether a magnet has a net moment or is an antiferromagnet in 29 of 41, and gave moments to 30 of 43 that have no magnetic order."}, "notes": ["The moments are spins alone, and a site's is that within a sphere whose radius is about 0.4 of its atom's shortest bond.", "The values with spin–orbit coupling rest on a further run, with no atom moved and the spins started along c. All the others leave it out. A small change in Ce's spin doesn't show that the coupling matters little.", "r²SCAN leaves the 4f electron of trivalent Ce at the Fermi level, which can make an insulator a metal. A partly filled 4f shell has several states in r²SCAN, and a calculation can end in one that is up to 0.1 eV per atom above the lowest.", "The moment on Ce is the spin alone, without the orbital moment, which opposes the spin and is usually larger."], "caution": "Some of these results are doubtful; see the notes after them.", "structure": {"cell": {"a": 7.825, "b": 13.555, "c": 8.316, "beta": 108.32}, "sites": [["Rb", "2a", 0, 0, 0], ["Rb", "4g", 0, 0.3321, 0], ["Ce", "2d", 0, 0.5, 0.5], ["Ac", "4h", 0, 0.1666, 0.5], ["Se", "4i", 0.2461, 0, 0.7082], ["Se", "8j", 0.2313, 0.3382, 0.7083]], "relaxed_in": "r²SCAN+rVV10", "starting_structure": "a calculated one from the Alexandria database"}, "values": {"magnetic_order": "ferromagnetic", "kind_of_order_is_decided_in_this_method": false, "net_moment_μB_per_formula_unit": 1.0, "magnetisation_T": 0.028, "site_moments_μB": {"Ce": 1.02}, "with_spin_orbit": {"sizes_of_spin_moments_μB": {"Ce": 1.01}, "net_spin_moment_μB_per_formula_unit": 0.99}, "without_it_on_the_same_k_points": {"sizes_of_spin_moments_μB": {"Ce": 1.02}, "net_spin_moment_μB_per_formula_unit": 1.0}, "list_of_orders": [{"order": "spins opposed in none of the Ce–Ce pairs at 7.83 Å and all at 8.32 Å", "energy_meV_per_magnetic_atom": 0.0}, {"order": "parallel spins", "energy_meV_per_magnetic_atom": 0}, {"order": "spins opposed in 2/3 of the Ce–Ce pairs at 7.83 Å and all at 8.32 Å", "energy_meV_per_magnetic_atom": 0.0}, {"order": "spins opposed in 2/3 of the Ce–Ce pairs at 7.83 Å and none at 8.32 Å", "energy_meV_per_magnetic_atom": 0.1}]}, "ground_state": {"method": "r²SCAN+rVV10", "program": "dft", "energy_above_hull_meV_per_atom": 3}, "notes_on_the_results": {"notes": ["By their coarse meshes of k-points, the list's energies can be several meV off.", "The magnetic order is undecided, since the lowest states are too close to rank with confidence. One of them has opposed spins and no net moment, and the values are for another. The spins lie 7.8 Å or more apart and hardly couple, so they would be paramagnetic at all but the lowest temperatures.", "This is the lowest state found from seven collinear starts. The list's distances and energies, per Ce, are from rougher runs with fewer k-points, on the structure relaxed from parallel spins. With the full k-points, and relaxed only where that promised a gain, the best other state lies within 0.1 meV per Ce of it. The list leaves out the state without moments, which lies at +700.", "Beside the open 4f shell of trivalent Ce, the gap in r²SCAN+rVV10 usually opens at the 4f levels, and one of this size was typically a third of HSE06's in our tests."]}}